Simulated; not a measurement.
{"formula": "C12H30N8O6Pt", "space_group": "P-1", "property": "relaxed structure and formation energy", "method": {"name": "r²SCAN+rVV10", "program": "dft", "known_error": "On molecular and organic crystals with hydrogen in our tests, none with a Hubbard U, it put 14 formation energies 0.1 eV per atom below their measured enthalpies, and made volumes 5% too small, on average. Its competing phases and elements may have used any of our builds. Put on one zero, their energies agreed within 0.13 meV per atom in nine of ten, but about one magnetic run in fifty ended in another state."}, "notes": ["The values with spin–orbit coupling rest on a further run, with no atom moved. All the others leave it out.", "The hull is built from a list of measured and predicted phases of these elements, in the same method. Most of those were relaxed by a learned potential and then loosely by DFT, which in a few left the potential's cell as it was.", "In our tests the cohesive energies of 22 transition metals missed by 0.4 eV per atom on average, and a compound carries its elements' errors in proportion.", "The formation energy leaves out zero-point energy, which matters with so much hydrogen, and in our tests those of compounds rich in N–H bonds lay 0.06 to 0.19 eV per atom below their measured enthalpies.", "The cohesive energy is relative to free atoms, and not to free molecules.", "An organic compound can lie far above the hull and still keep, since its bonds change only over high barriers.", "The groups are judged by their atoms' distances, and leave out bonds to metals.", "A label such as C1 counts that element's sites, in the structure's order.", "The formation energy is relative to fcc Pt, graphite, O₂ molecules, N₂ molecules and H₂ molecules.", "Our list of phases has no other structure of this formula, so none was compared.", "In a crystal of molecules, the gap in r²SCAN+rVV10 was typically 35 to 45% narrower than by G₀W₀ in our tests."], "values": {"formation_energy_eV_per_atom": -0.4, "energy_above_hull_meV_per_atom": 111, "cohesive_energy_eV_per_atom": 4.33, "band_gap_eV": 2.68, "gap_is_direct": false, "least_direct_gap_eV": 2.79, "density_g_per_cm3": 2.06, "volume_Å3_per_atom": 8.17, "magnetic_order": "none", "formation_energy_with_spin_orbit_eV_per_atom": -0.399, "band_gap_with_spin_orbit_eV": 2.6, "least_direct_gap_with_spin_orbit_eV": 2.7, "covalent_groups_of_non_metals_per_formula_unit": {"C5H6N3O": 2, "CH5N": 2, "H2O": 4}, "dimensions_of_bonding": 0, "is_polar": false, "nearest_neighbours_Å": {"O–H": 0.97, "N–H": 1.02, "C–H": 1.08, "C–O": 1.26, "C–N": 1.31, "Pt–N": 2.0}, "neighbours": {"Pt": "4 N (2 at 2.00 and 2 at 2.06 Å) [PtN₄ square, angles 87 to 93°]", "C1": "2 N at 1.31 and 1.36 Å and 1 C at 1.44 Å", "C2": "1 O at 1.26 Å and 2 N at 1.33 and 1.39 Å", "C3": "1 H at 1.08 Å and 2 C at 1.35 and 1.44 Å (C–C–C 119°)", "C4": "1 H at 1.09 Å, 1 C at 1.35 Å and 1 N at 1.37 Å (C–C–N 121°)", "C5 and C6": "3 H at 1.09 Å and 1 N at 1.46 to 1.48 Å", "O1": "1 C at 1.26 Å", "O2 and O3": "2 H at 0.97 to 0.99 Å (105 to 109° apart)", "N1": "1 H at 1.02 Å, 1 C at 1.31 Å and 1 Pt at 2.00 Å (C–N–Pt 129°)", "N2": "2 C at 1.33 and 1.36 Å (121° apart)", "N3": "2 H at 1.02 and 1.03 Å (106° apart), 1 C at 1.48 Å and 1 Pt at 2.06 Å (C–N–Pt 118°)", "N4": "3 C (1 at 1.37, 1 at 1.39 and 1 at 1.46 Å)", "H1 and H14": "1 O at 0.97 to 0.98 Å, facing 1 O at 1.84 to 1.86 Å (O–H···O 162 to 173°)", "H2, H5 and H9": "1 N at 1.02 to 1.03 Å, facing 1 O at 2.00 to 2.09 Å (N–H···O 150 to 165°)", "H3, H6, H7, H8, H10, H11, H12 and H15": "1 C at 1.08 to 1.09 Å", "H4": "1 O at 0.99 Å, facing 1 N at 1.84 Å (O–H···N 170°)", "H13": "1 O at 0.99 Å, facing 1 O at 1.70 Å (O–H···O 173°)"}, "lowest_mixture_of_other_formulas": [{"formula": "NH3·H2O", "space_group": "Pbca", "share_of_atoms": 0.368, "formation_energy_eV_per_atom": -0.675}, {"formula": "NH4CH2O2N", "space_group": "Ibam", "share_of_atoms": 0.289, "formation_energy_eV_per_atom": -0.731, "structure_is_from": "the Materials Project"}, {"formula": "C", "share_of_atoms": 0.184}, {"formula": "NH3", "space_group": "P2_13", "share_of_atoms": 0.14, "formation_energy_eV_per_atom": -0.365, "structure_is_from": "the Materials Project"}, {"formula": "Pt", "share_of_atoms": 0.018}], "energy_above_that_mixture_meV_per_atom": 111}, "structure": {"cell": {"a": 6.9, "b": 7.515, "c": 9.04, "alpha": 86.6, "beta": 86.17, "gamma": 86.08}, "sites": [["Pt", "1a", 0, 0, 0], ["C", "2i", 0.1447, 0.1231, 0.2814], ["C", "2i", 0.1619, 0.4311, 0.2998], ["C", "2i", 0.2165, 0.0913, 0.4269], ["C", "2i", 0.2567, 0.2326, 0.5025], ["C", "2i", 0.2631, 0.5573, 0.5247], ["C", "2i", 0.3444, 0.847, 0.808], ["O", "2i", 0.1372, 0.5907, 0.2493], ["O", "2i", 0.1871, 0.4247, 0.925], ["O", "2i", 0.4936, 0.7439, 0.1997], ["N", "2i", 0.0952, 0.9917, 0.205], ["N", "2i", 0.125, 0.2936, 0.2219], ["N", "2i", 0.2286, 0.8178, 0.9496], ["N", "2i", 0.2293, 0.4031, 0.4418], ["H", "2i", 0.0724, 0.4101, 0.8698], ["H", "2i", 0.1163, 0.8689, 0.2569], ["H", "2i", 0.1344, 0.6497, 0.5265], ["H", "2i", 0.1579, 0.3673, 0.0247], ["H", "2i", 0.1803, 0.6915, 0.952], ["H", "2i", 0.2388, 0.9567, 0.4745], ["H", "2i", 0.2489, 0.8508, 0.7167], ["H", "2i", 0.2941, 0.5112, 0.6375], ["H", "2i", 0.3215, 0.8161, 0.0335], ["H", "2i", 0.3128, 0.2202, 0.6122], ["H", "2i", 0.3845, 0.6287, 0.4727], ["H", "2i", 0.4136, 0.973, 0.8068], ["H", "2i", 0.3956, 0.3245, 0.8495], ["H", "2i", 0.3853, 0.6674, 0.2166], ["H", "2i", 0.4564, 0.7378, 0.7948]], "relaxed_in": "r²SCAN+rVV10", "before_relaxation": {"source": "a measured one from the Crystallography Open Database", "space_group": "P-1", "cell": {"a": 7.104, "b": 7.549, "c": 9.209, "alpha": 87.74, "beta": 88.04, "gamma": 85.92}, "sites": [["Pt", "1a", 0, 0, 0], ["C", "2i", 0.1452, 0.1235, 0.28], ["C", "2i", 0.1616, 0.4316, 0.3014], ["C", "2i", 0.2147, 0.0945, 0.4241], ["C", "2i", 0.2545, 0.2346, 0.5005], ["C", "2i", 0.26, 0.56, 0.5265], ["C", "2i", 0.34, 0.8588, 0.8168], ["O", "2i", 0.1384, 0.5904, 0.2517], ["O", "2i", 0.1876, 0.422, 0.9237], ["O", "2i", 0.4922, 0.7335, 0.1995], ["N", "2i", 0.0964, 0.9934, 0.2034], ["N", "2i", 0.126, 0.2939, 0.2214], ["N", "2i", 0.2221, 0.822, 0.9493], ["N", "2i", 0.2269, 0.4051, 0.4415], ["H", "2i", 0.097, 0.414, 0.883], ["H", "2i", 0.121, 0.89, 0.241], ["H", "2i", 0.145, 0.637, 0.528], ["H", "2i", 0.161, 0.389, 0.012], ["H", "2i", 0.178, 0.74, 0.937], ["H", "2i", 0.235, 0.986, 0.464], ["H", "2i", 0.257, 0.873, 0.729], ["H", "2i", 0.291, 0.528, 0.625], ["H", "2i", 0.297, 0.81, 0.023], ["H", "2i", 0.299, 0.227, 0.591], ["H", "2i", 0.368, 0.616, 0.483], ["H", "2i", 0.404, 0.975, 0.818], ["H", "2i", 0.405, 0.327, 0.836], ["H", "2i", 0.41, 0.673, 0.213], ["H", "2i", 0.438, 0.754, 0.808]]}}, "measured": ["Measured at 136 K: a = 7.104 Å, b = 7.549 Å, c = 9.209 Å, α = 87.74°, β = 88.04° and γ = 85.92° (Inorganic Chemistry, 1999; COD 4322120). The relaxed volume is 5.3% smaller. In the measured cell, the relaxed fractional coordinates put every atom but H within 0.13 Å of its measured place, and every H within 0.39 Å. A measured place of H is often rough, above all where it was found with X-rays, which hardly see H and put it too near the atom that it is bonded to."], "notes_on_the_results": {"notes": ["DFT reaches this structure both by itself and after a learned potential has taken the relaxation's first steps. No distortion of lower symmetry was looked for, except any that an order of spins or orbitals brings, so the crystal may be unstable against one.", "Its volume ends 5% smaller than in the measured structure from which it began. The calculation leaves out thermal and zero-point expansion.", "The strongest bonds, judged by their lengths, form separate PtC₁₂O₂N₈H₂₂ and H₂O groups, and the shortest contact between those is O–H at 1.70 Å. That joins two of one kind of part, and not parts of different kinds. Between atoms other than H it is O–O at 2.68 Å.", "No moments survive from a start with parallel spins.", "The band gap is indirect, from the zone-boundary point k = (0.5, 0.5, 0) to a point near k = (0.28, −0.17, 0.46). The least direct gap lies at the zone-boundary point k = (0, 0, 0.5). Here k is in the reciprocal axes of the conventional cell."]}, "run_times": {"relaxation_and_ground_state": ["The learned potential PET-MAD, first guess at the structure, which DFT may not use (57 atoms): 42 s on 4 vCPUs (AMD EPYC).", "r²SCAN+rVV10 single point, 3 runs (57 atoms): from 7 s (18 k-points) to 16 s (24 k-points, spin-polarised) on 16 vCPUs (AMD EPYC), summing to 38 s.", "r²SCAN+rVV10 relaxation, 5 runs (57 atoms): from 8 s (24 k-points, 2 steps) to 29 s (24 k-points, 14 steps) on 16 vCPUs (AMD EPYC), summing to 87 s.", "r²SCAN+rVV10 single point with band energies, 2 runs (57 atoms, 24 k-points): 20 s (bands at 108 k-points) and 31 s (bands at 68 k-points) on 16 vCPUs.", "r²SCAN+rVV10+SOC single point with band energies (57 atoms, 18 k-points, bands at 14 k-points): 20 s on 16 vCPUs (AMD EPYC).", "Together these used 55 vCPU-minutes."]}}